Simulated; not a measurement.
{"formula": "SrMnO3", "space_group": "P6_3/mmc", "property": "phonon spectrum", "method": {"name": "harmonic phonons by finite displacements in r²SCAN+U", "program": "Our DFT code for the forces and phonopy 4.13 for the interpolation, with our own scripts for the force constants and sums", "known_error": "In our tests of r²SCAN, 11 of 136 crystals with a measured structure had an imaginary mode, and in 7 crystals whose lowest mode was at 20i to 73i cm⁻¹, VASP's lay within 9 cm⁻¹ of it."}, "notes": ["The force constants are from frozen waves at 4 distinct wavevectors, on a superlattice that is at least 10 Å across.", "The LO–TO splitting is from Born charges and ε∞ found by perturbation theory in our DFT code with PBEsol+U, on the crystal as relaxed in PBEsol+U, with a U of 3.9 eV on Mn, so the longitudinal modes and the highest frequency are less sure than the rest.", "The zone's boundary is listed only where a wave doubles the cell.", "The dispersion's lines are in the reciprocal axes of the conventional cell, and run from Γ up to the wave that doubles the primitive cell. A point with * is interpolated, which is least sure for the lowest branches, and can make a real mode imaginary. At ζ = 0 the longitudinal modes have their shift for that direction. A mode with * that lies below the lowest calculated one may be the interpolation's own error.", "A negative frequency is an imaginary one.", "The remaining notes are on the crystal's structure and ground state.", "In our tests on oxides, the gap in r²SCAN with a U missed measured ones by 0.5 eV on average, and was about as often too wide as too narrow.", "r²SCAN+U can choose the wrong magnetic order, or give one to a crystal that really has none."], "caution": "Some of these results are doubtful; see the notes after them.", "structure": {"cell": {"a": 5.427, "c": 13.398}, "sites": [["Sr", "2b", 0, 0, 0.25], ["Sr", "4f", "1/3", "2/3", 0.0886], ["Mn", "2a", 0, 0, 0], ["Mn", "4f", "1/3", "2/3", 0.6565], ["O", "6h", 0.5145, 0.029, 0.25], ["O", "12k", 0.1647, 0.3294, 0.5811]], "relaxed_in": "r²SCAN+U (U = 1.7 eV on Mn)", "starting_structure": "a calculated one from the Materials Project"}, "values": {"has_imaginary_modes": true, "most_imaginary_frequency_cm-1": -35, "most_imaginary_at": "Γ", "highest_frequency_cm-1": 818, "optical_frequencies_at_gamma_cm-1": [-35, -35, -18, 68, 68, 73, 73, 110, 110, 110, 111, 111, 118, 119, 138, 139, 140, 140, 140, 140, 149, 149, 158, 158, 161, 161, 192, 209, 209, 216, 224, 224, 234, 249, 266, 277, 277, 289, 306, 306, 310, 310, 313, 313, 315, 350, 354, 354, 383, 384, 384, 385, 385, 388, 388, 411, 425, 443, 444, 447, 447, 453, 453, 457, 457, 459, 459, 495, 548, 548, 560, 560, 568, 568, 587, 587, 607, 607, 613, 613, 625, 663, 664, 701, 795, 813, 818], "frequencies_at_zone_boundary_cm-1": {"A": [-17, -17, -17, -17, 57, 57, 57, 57, 68, 68, 85, 85, 114, 114, 128, 128, 128, 128, 128, 128, 146, 146, 146, 146, 162, 162, 162, 162, 167, 167, 216, 216, 216, 216, 220, 220, 282, 282, 287, 287, 287, 287, 300, 300, 315, 315, 315, 315, 368, 368, 368, 368, 388, 388, 388, 388, 400, 400, 429, 429, 441, 441, 450, 450, 450, 450, 458, 458, 458, 458, 551, 551, 551, 551, 580, 580, 580, 580, 611, 611, 611, 611, 625, 625, 664, 664, 792, 792, 816, 816], "M": [78, 83, 93, 98, 100, 101, 112, 113, 114, 116, 123, 124, 127, 128, 128, 129, 132, 145, 146, 159, 168, 170, 174, 178, 178, 190, 208, 211, 213, 226, 228, 228, 246, 254, 256, 259, 273, 274, 277, 277, 289, 289, 293, 308, 309, 316, 318, 326, 329, 343, 346, 353, 359, 372, 389, 399, 400, 408, 408, 422, 429, 441, 442, 446, 450, 453, 458, 476, 477, 482, 490, 498, 546, 559, 560, 561, 564, 582, 597, 599, 610, 616, 629, 630, 695, 699, 743, 764, 795, 805], "L": [80, 80, 96, 96, 101, 101, 114, 114, 115, 115, 122, 122, 128, 128, 128, 128, 137, 137, 152, 152, 166, 166, 173, 173, 197, 197, 204, 204, 220, 220, 234, 234, 243, 243, 254, 254, 278, 278, 279, 279, 283, 283, 298, 298, 321, 321, 326, 326, 332, 332, 342, 342, 375, 375, 394, 394, 402, 402, 419, 419, 439, 439, 444, 444, 452, 452, 461, 461, 480, 480, 494, 494, 549, 549, 562, 562, 574, 574, 598, 598, 614, 614, 629, 629, 697, 697, 753, 753, 800, 800]}, "dispersion_cm-1": {"(ζ, 0, 0)": {"ζ = 0": [-35, -35, -18, 0, 0, 0, 68, 68, 73, 73, 110, 110, 110, 111, 111, 118, 119, 138, 139, 140, 140, 140, 140, 149, 149, 158, 158, 161, 192, 193, 209, 209, 216, 224, 225, 234, 249, 266, 277, 277, 289, 306, 306, 310, 310, 313, 313, 315, 350, 354, 383, 384, 384, 385, 385, 388, 388, 411, 413, 425, 443, 444, 447, 447, 453, 456, 457, 457, 459, 459, 495, 548, 561, 561, 568, 568, 576, 587, 607, 607, 613, 613, 625, 663, 664, 701, 734, 795, 813, 818], "ζ = 1/4*": [54, 61, 68, 73, 95, 100, 102, 109, 109, 110, 114, 116, 118, 124, 132, 133, 136, 139, 140, 142, 145, 145, 151, 155, 155, 166, 174, 182, 194, 201, 207, 210, 224, 231, 248, 259, 261, 275, 281, 283, 295, 297, 301, 305, 307, 314, 320, 325, 344, 353, 356, 367, 376, 381, 381, 397, 401, 404, 406, 419, 431, 444, 450, 452, 454, 457, 457, 461, 469, 471, 493, 512, 548, 557, 564, 572, 580, 585, 585, 593, 609, 615, 648, 652, 678, 700, 747, 770, 804, 813], "ζ = 1/2": [78, 83, 93, 98, 100, 101, 112, 113, 114, 116, 123, 124, 127, 128, 128, 129, 132, 145, 146, 159, 168, 170, 174, 178, 178, 190, 208, 211, 213, 226, 228, 228, 246, 254, 256, 259, 273, 274, 277, 277, 289, 289, 293, 308, 309, 316, 318, 326, 329, 343, 346, 353, 359, 372, 389, 399, 400, 408, 408, 422, 429, 441, 442, 446, 450, 453, 458, 476, 477, 482, 490, 498, 546, 559, 560, 561, 564, 582, 597, 599, 610, 616, 629, 630, 695, 699, 743, 764, 795, 805]}, "(ζ, ζ, 0)": {"ζ = 0": [-35, -35, -18, 0, 0, 0, 68, 68, 73, 73, 110, 110, 110, 111, 111, 118, 119, 138, 139, 140, 140, 140, 140, 149, 149, 158, 158, 161, 192, 193, 209, 209, 216, 224, 225, 234, 249, 266, 277, 277, 289, 306, 306, 310, 310, 313, 313, 315, 350, 354, 383, 384, 384, 385, 385, 388, 388, 411, 413, 425, 443, 444, 447, 447, 453, 456, 457, 457, 459, 459, 495, 548, 561, 561, 568, 568, 576, 587, 607, 607, 613, 613, 625, 663, 664, 701, 734, 795, 813, 818], "ζ = 1/3*": [98, 98, 100, 100, 110, 110, 110, 113, 118, 120, 126, 126, 136, 136, 139, 142, 156, 156, 156, 156, 166, 166, 168, 168, 198, 198, 201, 221, 221, 227, 228, 228, 229, 239, 239, 254, 283, 283, 285, 285, 290, 290, 291, 293, 304, 326, 326, 340, 340, 342, 354, 357, 358, 363, 363, 395, 395, 406, 427, 427, 435, 435, 443, 453, 453, 457, 462, 462, 477, 479, 483, 483, 557, 558, 559, 576, 579, 579, 585, 585, 605, 605, 626, 626, 700, 700, 756, 756, 791, 799], "ζ = 1/2": [78, 83, 93, 98, 100, 101, 112, 113, 114, 116, 123, 124, 127, 128, 128, 129, 132, 145, 146, 159, 168, 170, 174, 178, 178, 190, 208, 211, 213, 226, 228, 228, 246, 254, 256, 259, 273, 274, 277, 277, 289, 289, 293, 308, 309, 316, 318, 326, 329, 343, 346, 353, 359, 372, 389, 399, 400, 408, 408, 422, 429, 441, 442, 446, 450, 453, 458, 476, 477, 482, 490, 498, 546, 559, 560, 561, 564, 582, 597, 599, 610, 616, 629, 630, 695, 699, 743, 764, 795, 805]}, "(0, 0, ζ)": {"ζ = 0": [-35, -35, -18, 0, 0, 0, 68, 68, 73, 73, 110, 110, 110, 111, 111, 119, 123, 138, 140, 140, 140, 140, 149, 149, 156, 158, 158, 161, 161, 192, 209, 209, 216, 224, 224, 234, 249, 266, 277, 277, 289, 306, 306, 310, 310, 313, 313, 344, 354, 354, 383, 384, 384, 385, 385, 388, 388, 411, 421, 425, 443, 444, 447, 447, 453, 453, 457, 457, 459, 459, 548, 548, 561, 561, 568, 568, 587, 587, 607, 607, 613, 613, 613, 625, 663, 664, 773, 795, 813, 818], "ζ = 5/24*": [-38, -38, 25, 32, 32, 39, 56, 56, 70, 70, 101, 107, 111, 117, 117, 118, 124, 136, 136, 136, 143, 143, 148, 148, 158, 159, 159, 161, 161, 193, 199, 210, 210, 223, 223, 241, 259, 271, 279, 279, 288, 300, 300, 308, 308, 319, 319, 333, 357, 357, 380, 380, 386, 386, 389, 389, 389, 408, 423, 427, 443, 443, 448, 448, 453, 453, 457, 457, 459, 459, 548, 548, 557, 557, 572, 572, 585, 585, 608, 608, 613, 613, 617, 626, 663, 664, 778, 796, 813, 817], "ζ = 1/4*": [-38, -38, 32, 37, 37, 46, 51, 51, 68, 68, 97, 105, 112, 117, 119, 119, 124, 135, 135, 135, 144, 144, 148, 148, 158, 160, 160, 161, 161, 188, 202, 211, 211, 222, 222, 239, 265, 273, 279, 279, 287, 298, 298, 309, 309, 319, 319, 329, 358, 358, 379, 379, 386, 386, 389, 389, 391, 407, 424, 428, 442, 443, 448, 448, 452, 452, 457, 457, 459, 459, 549, 549, 556, 556, 573, 573, 585, 585, 608, 608, 613, 613, 618, 626, 663, 664, 780, 796, 814, 817], "ζ = 1/2": [-17, -17, -17, -17, 57, 57, 57, 57, 68, 68, 85, 85, 114, 114, 128, 128, 128, 128, 128, 128, 146, 146, 146, 146, 162, 162, 162, 162, 167, 167, 216, 216, 216, 216, 220, 220, 282, 282, 287, 287, 287, 287, 300, 300, 315, 315, 315, 315, 368, 368, 368, 368, 388, 388, 388, 388, 400, 400, 429, 429, 441, 441, 450, 450, 450, 450, 458, 458, 458, 458, 551, 551, 551, 551, 580, 580, 580, 580, 611, 611, 611, 611, 625, 625, 664, 664, 792, 792, 816, 816]}}, "density_of_states": {"bin_width_cm-1": 50, "percent_of_modes": [0, 5, 17, 8, 7, 9, 9, 8, 7, 9, 1, 8, 4, 2, 1, 3, 2], "percent_imaginary": 0.1}, "mean_frequency_cm-1": null, "zero_point_energy_meV_per_atom": null, "vibrational_entropy_J_per_K_mol_atoms": null, "isochoric_heat_capacity_J_per_K_mol_atoms": null}, "measured": ["Measured on SrMnO3 (Pm-3m): highest zone-centre phonon 508 cm⁻¹ (polycrystal, 95.8% dense, 80 K, Raman)."], "ground_state": {"method": "r²SCAN+U", "program": "our DFT code", "energy_above_hull_meV_per_atom": 7, "magnetic_order": "antiferromagnetic"}, "notes_on_the_results": {"notes": ["There are imaginary modes at 2 of the 4 wavevectors that were calculated. The lowest calculated mode is 35i cm⁻¹ at Γ. It has 88% of its kinetic energy on O. O moves furthest. So the crystal would distort at 0 K, unless zero-point motion prevents it. Heat can make such a structure stable, which harmonic phonons can't show.", "The optical frequencies at Γ are without the shift of the longitudinal modes, which takes none above the highest.", "The sums over the modes don't count as values, since they need every mode to be real. With every imaginary mode taken as a real one of the same size, the sums over the zone give a mean frequency of 342 cm⁻¹, a zero-point energy of 63.5 meV per atom, and at 298 K an entropy of 20.4 and a heat capacity of 19.4 J/(K·mol of atoms). The lowest gap in the spectrum runs from 702 to 734 cm⁻¹.", "The forces are those of its calculated antiferromagnetic order at 0 K.", "The remaining notes are on the crystal's structure and ground state.", "The crystal lies 7 meV per atom above another structure of this formula, one from the Materials Project in space group C222_1."]}, "run_times": {"this_property": ["Our DFT code, r²SCAN+U single point, 50 runs (spin-polarised): from 28 s (30 atoms, 144 k-points) to 4.5 min (60 atoms, 72 k-points) on 16 vCPUs (AMD EPYC), summing to 2.6 h.", "Our DFT code, PBEsol+U single point (30 atoms, 50 k-points, spin-polarised): 21 s on 4 vCPUs (AMD EPYC).", "Our DFT code, PBEsol+U single point (30 atoms, 147 k-points, spin-polarised): 16 s on 16 vCPUs (AMD EPYC).", "Our DFT code, PBEsol+U relaxation (30 atoms, 50 k-points, spin-polarised, 6 steps): 17 s on 16 vCPUs (AMD EPYC).", "Our DFT code, PBEsol+U single point with band energies, 2 runs (30 atoms, 147 k-points, spin-polarised): 17 s (bands at 4 k-points) and 25 s (bands at 48 k-points) on 16 vCPUs (AMD EPYC).", "Our DFT code, PBEsol+U DFPT permittivity and Born charges with their ground state (30 atoms, 108 k-points, 256-point k-mesh for the field's response in a reduced basis, spin-polarised): 5.9 min on 32 vCPUs (AMD EPYC).", "phonopy, phonon spectrum and thermal properties from given force constants (30 atoms): 7 s on 4 vCPUs (AMD EPYC).", "phonopy, phonon density of states from given force constants (30 atoms): 4 s on 4 vCPUs (AMD EPYC).", "phonopy, phonon dispersion from given force constants (30 atoms): 3 s on 4 vCPUs (AMD EPYC).", "Together these used 44 vCPU-hours."]}}